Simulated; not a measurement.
{"formula": "Ag4InF8", "space_group": "R-3m", "property": "magnetocrystalline anisotropy and orbital moments", "method": {"name": "r²SCAN with spin–orbit coupling, by second variation with a local stand-in for r²SCAN's exchange–correlation kernel in the spins' response", "program": "dft", "known_error": "On 20 ferromagnetic metals in our tests, given their measured structures and orders, it had the measured easy direction for 15 and the anisotropy constant within a factor of two for 10, but another order can reverse its sign."}, "notes": ["These values belong to the calculated collinear order, which may well not be the real one, and another order would have others.", "The finest k-mesh has 1,728 points, with 128 empty bands and a smearing of 0.1 eV.", "An element's sites are numbered as they come in the structure.", "The remaining notes are on the crystal's structure and ground state.", "Without a U, r²SCAN can turn an insulating oxide or halide with moments into a metal.", "r²SCAN can give a metal moments that are too large, or that the real one lacks, and can choose the wrong order."], "caution": "The crystal's structure or ground state is in some doubt; see the notes after the results.", "structure": {"cell": {"a": 6.762, "c": 16.941}, "sites": [["Ag", "3a", 0, 0, 0], ["Ag", "9e", 0.5, 0, 0], ["In", "3b", 0, 0, 0.5], ["F", "6c", 0, 0, 0.2765], ["F", "18h", 0.1447, 0.8553, 0.5737]], "relaxed_in": "r²SCAN", "starting_structure": "a calculated one from the Alexandria database"}, "values": {"anisotropy_constant_MJ_per_m3": null}, "ground_state": {"method": "r²SCAN", "program": "dft", "energy_above_hull_meV_per_atom": 127, "magnetic_order": "ferromagnetic", "kind_of_order_is_decided_in_this_method": false}, "notes_on_the_results": {"notes": ["None of the figures below is given as a value, since it is an oxide or a halide that comes out as a metal, which is often false and then spoils the anisotropy.", "Spin–orbit coupling is added to the collinear state by second variation. In r²SCAN the spin moments within atomic spheres are Ag2 0.21, F1 0.12 μB. The net spin moment gives μ₀M = 0.05 T.", "The easy axis comes out as c. Spins at right angles to it, along a, cost 0.44 meV per magnetic atom more, so K = 0.95 MJ/m³, to within about 0.30 from the k-points and their smearing.", "Orbital moments within atomic spheres, in second variation, with the spins along c and then along a, and positive where parallel to the atom's spin: Ag2 0.064 and 0.053; F1 −0.019 and −0.007 μB.", "The remaining notes are on the crystal's structure and ground state.", "The magnetic order is undecided, since the lowest states are too close to rank with confidence.", "The ground state's Fermi level lies about 0.2 eV below a gap of about 1.0 eV, with 1 hole between them for every 13 atoms."]}, "run_times": {"this_property": ["r²SCAN single point with force-theorem magnetic anisotropy, 2 runs (13 atoms, 6×6×6 k-mesh, spin-polarised): 46 s and 2.2 min (12×12×12 k-mesh for the non-self-consistent bands) on 16 vCPUs (Intel Xeon).", "pymatgen, Ewald sums of magnetic dipoles: 2 s on 4 vCPUs (Intel Xeon).", "Together these used 48 vCPU-minutes."]}}